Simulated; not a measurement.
{"formula": "NaLa(NH2)4", "space_group": "Cc", "property": "spin–orbit splittings at the band edges", "method": {"name": "r²SCAN with spin–orbit coupling", "program": "dft", "known_error": "In our tests on 11 semiconductors with no atom heavier than tellurium, r²SCAN's split-off energies were typically 5% under the measured ones (in Carrier and Wei, arXiv:cond-mat/0403409), while its gaps are usually too narrow, and its spin splittings have had only one test against measurement (Sakano et al., arXiv:1205.3005)."}, "notes": ["The bands, and so the gap, were made self-consistent with spin–orbit coupling, with no atom moved.", "Coordinates of k are in the reciprocal axes of the conventional cell.", "The remaining notes are on the crystal's structure and ground state.", "The gap in r²SCAN is typically 20 to 30% too narrow, by our tests."], "structure": {"cell": {"a": 7.217, "b": 15.519, "c": 6.303, "beta": 123.68}, "sites": [["Na", "4a", 0, 0.0598, 0], ["La", "4a", 0.0027, 0.1744, 0.4949], ["N", "4a", 0.2343, 0.0584, 0.4951], ["N", "4a", 0.2684, 0.3046, 0.5151], ["N", "4a", 0.2541, 0.4303, 0.0162], ["N", "4a", 0.2615, 0.1928, -0.0238], ["H", "4a", 0.1426, 0.3428, 0.3803], ["H", "4a", 0.1722, 0.4668, 0.8538], ["H", "4a", 0.1286, 0.4139, 0.0379], ["H", "4a", 0.1872, 0.2181, 0.0606], ["H", "4a", 0.3225, 0.2721, 0.4185], ["H", "4a", 0.3001, 0.0173, 0.4273], ["H", "4a", 0.3657, 0.067, 0.6799], ["H", "4a", 0.3802, 0.152, 0.1103]], "relaxed_in": "r²SCAN", "starting_structure": "a guess, made by putting other elements into another crystal's structure, and relaxing or resizing it with learned potentials"}, "values": {"r²SCAN_gap_without_the_coupling_eV": 3.25, "r²SCAN_gap_with_the_coupling_eV": 3.24, "valence_top_at": "near k = (0.29, 0.04, 0.08)", "conduction_bottom_at": "Γ", "valence_spin_splitting_meV": 13, "conduction_spin_splitting_meV": 0, "conduction_spin_splitting_coefficient_α_eV_Å": "under 0.05"}, "ground_state": {"method": "r²SCAN", "program": "dft", "energy_above_hull_meV_per_atom": 0, "magnetic_order": "none"}, "notes_on_the_results": {"notes": ["Without the coupling, neither edge is a threefold level that lies clear of the other bands, so no split-off energy is given.", "Spins at the valence edge: the band's two branches lie 13 meV apart, with their spins along [0 1 0]. The edge is a valley away from the k-points at which time reversal makes them meet, so it has no linear coefficient.", "Spins at the conduction edge: the band's two branches lie within 1 meV of each other. Near Γ they have no splitting that is linear in k, or one with a coefficient under 0.05 eV Å. The fit gives about 0.005, which is too small to be resolved here."]}, "run_times": {"this_property": ["r²SCAN+SOC single point with band energies (28 atoms, 40 k-points, with a search for the band edges over many further k-points): 35 s on 16 vCPUs (AMD EPYC)."]}}